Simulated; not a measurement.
{"formula": "La6As2Te3Se", "space_group": "C2/m", "property": "Bader charges", "method": {"name": "r²SCAN+rVV10, with Bader's analysis of the density", "program": "our DFT code", "known_error": "In our tests on over 100 crystals, our DFT code's and VASP's mean charges of an element differed by 0.01 e in the median, and by about 0.3 e at most, in perchlorates, where our DFT code's match a calculation with all the electrons."}, "notes": ["A Bader charge is not an oxidation state: in a salt it's usually smaller, and in an alloy it also counts how the atoms share the space.", "Our own script averages the atoms' charges, and gives any maximum of the density on a bond between two like atoms of a non-metal or metalloid to those atoms.", "Electrons between the atoms, as in an electride, count as an atom's unless the density has a maximum there.", "The values leave out spin–orbit coupling."], "structure": {"cell": {"a": 19.546, "b": 4.417, "c": 8.999, "beta": 104.73}, "sites": [["La", "4i", 0.1625, 0, 0.6008], ["La", "4i", 0.1732, 0, 0.068], ["La", "4i", 0.4929, 0, 0.262], ["As", "4i", 0.3336, 0, 0.1673], ["Te", "2a", 0, 0, 0], ["Te", "4i", 0.3342, 0, 0.6666], ["Se", "2c", 0, 0, 0.5]], "relaxed_in": "r²SCAN+rVV10", "starting_structure": "a calculated one from the Alexandria database"}, "values": {"mean_charges_e": {"La": 1.56, "As": -1.85, "Te": -1.37, "Se": -1.54}, "mean_basin_volumes_Å3": {"La": 24.0, "As": 35.4, "Te": 42.4, "Se": 33.8}}, "ground_state": {"method": "r²SCAN+rVV10", "program": "our DFT code", "energy_above_hull_meV_per_atom": 2, "magnetic_order": "none"}, "run_times": {"this_property": ["Our DFT code, r²SCAN+rVV10 single point with Bader charges (12 atoms, 288 k-points): 34 s on 16 vCPUs (AMD EPYC)."]}}